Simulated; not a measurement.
{"formula": "Mg3PtAg2", "space_group": "P4/mmm", "property": "orbital make-up of the electronic states", "method": {"name": "r²SCAN, with Löwdin's projections of the states", "program": "our DFT code", "known_error": "In our tests on 61 crystals, our DFT code and VASP agreed within 0.05 eV on a centre and 1 point on a share nine times in ten, but another choice of orbitals often changes a share by 10 to 60% of itself, and typically moves a centre by 0.1 eV, or by 0.3 for an early metal's d and 0.7 for a metal's p."}, "notes": ["Our DFT code projects the states on free atoms' orbitals, made orthogonal by Löwdin's method, and our own script averages over energy, so counts and shares are approximate.", "A shell's centre is the mean energy of the middle 80% of its filled states, over all its element's atoms, and its marks are the means around their 10% and 90% points. Its count includes its share of the bonds, so a formally empty shell has one too.", "Energies are from the Fermi level, and states are counted down to −12 eV. A shell may have gaps between its marks, so its centre is a mean and needn't be a level. Weight in a distant band can pull a mark far out, and the centre too.", "Densities of states are of both spins, and are converged to about 5%, except beside narrow peaks and in dips. Those at the Fermi level are averaged over about 0.1 eV, so beside a steep edge they take in its tail.", "These states are calculated without spin–orbit coupling, which would split Pt 5d."], "caution": "Some of these results are doubtful; see the notes after them.", "structure": {"cell": {"a": 3.206, "c": 10.016}, "sites": [["Mg", "1a", 0, 0, 0], ["Mg", "2g", 0, 0, 0.3489], ["Pt", "1d", 0.5, 0.5, 0.5], ["Ag", "2h", 0.5, 0.5, 0.1745]], "relaxed_in": "r²SCAN", "starting_structure": "a calculated one from the Alexandria database"}, "values": {"filled_shells": {"Pt 5d": {"electrons_per_atom": 9.5, "centre_eV": -3.29, "lower_mark_eV": -4.7, "upper_mark_eV": -2.0}, "Ag 4d": {"electrons_per_atom": 9.9, "centre_eV": -5.38, "lower_mark_eV": -6.0, "upper_mark_eV": -4.6}}, "states_at_the_fermi_level_per_eV_per_atom": 0.3, "mean_states_per_eV_per_atom_in_ranges_from_the_fermi_level": {"−1.5 to 0 eV": 0.3, "−0.3 to 0 eV": 0.33, "0 to 0.3 eV": 0.29, "0 to 1.5 eV": 0.26}, "shares_at_the_fermi_level_percent": {"Pt 5d": 15, "Ag 4d": 3, "the rest": 82}, "states_at_the_fermi_level_per_eV_per_atom_of_its_element": {"Pt 5d": 0.28, "Ag 4d": 0.027}}, "ground_state": {"method": "r²SCAN", "program": "our DFT code", "energy_above_hull_meV_per_atom": 18, "magnetic_order": "none"}, "notes_on_the_results": {"notes": ["Within 1.5 eV of the Fermi level the density of states, per eV and atom and averaged over about 0.1 eV, is highest (0.34) at −0.25 eV. Within 1.5 eV of the Fermi level it is lowest (0.25) at +0.90 eV.", "The rest of the states lies in shells that aren't named, such as most elements' outer s, or in no orbital, as between the atoms. At the Fermi level it is so large that the named shells are a poor description. Most metals' empty p shells aren't projected on, so their neighbours' counts and shares take in part of that weight.", "The remaining notes are on the crystal's structure and ground state.", "Another structure of this formula, one from Alexandria in space group P-3m1, lies 13 meV per atom below the crystal."]}, "run_times": {"this_property": ["Our DFT code, r²SCAN single point with density of states (6 atoms, 484 k-points, 2,800-point k-mesh for the density of states): 23 s on 4 vCPUs (AMD EPYC)."]}}